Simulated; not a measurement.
{"formula": "VNi2Pt", "space_group": "I4/mmm", "property": "magnetic ordering temperature, exchange couplings and magnons", "method": {"name": "r²SCAN linear response, with a classical Monte Carlo", "program": "The DFT code and UppASD 6.0.2"}, "notes": ["The spins are turned slightly, with all the electrons free to relax, and the energy is mapped on E = −Σ J e·e over pairs of unit vectors, so a positive J favours parallel spins.", "The Curie–Weiss temperature is much rougher than an ordering temperature, and can have the wrong sign where couplings compete.", "A coupling's neighbours are the number of such pairs that an atom of its first site has, on average.", "The values leave out spin–orbit coupling.", "The remaining notes are on the crystal's structure and ground state.", "r²SCAN can give a metal moments that are too large, or that the real one lacks, and can choose the wrong order."], "caution": "Some of these results are doubtful; see the notes after them.", "values": {"neel_temperature_K": 139, "mean_field_temperature_K": 195, "curie_weiss_temperature_K": 71, "model_keeps_the_order": true, "magnon_bandwidth_meV": 315, "fastest_magnon_speed_km_per_s": 70, "mean_spins_with_what_they_induce_μB": {"V": 0.52}, "chief_couplings": [{"pair": "V–V", "distance_Å": 3.64, "neighbours": 4, "spins": "opposed", "J_meV": -2.7}, {"pair": "V–V", "distance_Å": 4.5, "neighbours": 8, "spins": "half opposed", "J_meV": -1.0}, {"pair": "V–V", "distance_Å": 5.15, "neighbours": 4, "spins": "parallel", "J_meV": 8.0}, {"pair": "V–V", "distance_Å": 6.84, "neighbours": 16, "spins": "half opposed", "J_meV": 0.27}, {"pair": "V–V", "distance_Å": 7.29, "neighbours": 4, "spins": "parallel", "J_meV": -0.4}, {"pair": "V–V", "distance_Å": 8.15, "neighbours": 8, "spins": "opposed", "J_meV": -0.42}, {"pair": "V–V", "distance_Å": 10.31, "neighbours": 4, "spins": "parallel", "J_meV": 1.2}]}, "structure": {"cell": {"a": 3.645, "c": 7.371}, "sites": [["V", "2a", 0, 0, 0], ["Ni", "4d", 0, 0.5, 0.25], ["Pt", "2b", 0, 0, 0.5]], "relaxed_in": "r²SCAN", "starting_structure": "a calculated one from the Open Quantum Materials Database"}, "ground_state": {"method": "r²SCAN", "program": "dft", "energy_above_hull_meV_per_atom": 41, "magnetic_order": "antiferromagnetic"}, "notes_on_the_results": {"notes": ["In this calculation it is a metal.", "All of one atom's couplings add up to: V +50.2 meV. In such a sum each counts as positive where it favours this order. The model fades them out between 12 and 24 Å, and each sum is of the faded ones, though the chief couplings are given whole. In the model, parallel spins lie 16 meV per spin above this order, with the structure held.", "In the model this order is stable against every small turn, so no spiral, canting or other order lies lower.", "Moments this small change their size as they turn, which the model leaves out, so the temperatures may be wrong by a factor of two or more.", "The magnons are from linear spin-wave theory without anisotropy. The long waves' speed in the slowest direction couldn't be settled. The higher magnons would be broadened by the electrons' spin flips. The model holds these small moments at a fixed size, so its magnons may be far off.", "The response is on a k-mesh of 1,000 points, with a smearing of 0.1 eV.", "A metal's distant couplings converge slowly. In our test on 142 metals of up to 16 atoms, by the force theorem, a k-mesh 1.5 times as fine, with the couplings faded out by 36 Å, changed the mean-field temperature by a median 1%. It changed those stiffnesses and magnon speeds that we would give as values by a median 3%, and one in ten by over 14%, and it reversed the order's stability against small turns in 9 of the metals.", "The remaining notes are on the crystal's structure and ground state.", "The crystal lies 41 meV per atom above another structure of this formula, one from Alexandria in space group I-4m2."]}, "run_times": {"this_property": ["r²SCAN single point (8 atoms, 144 k-points, spin-polarised, light settings): 5 s on 4 vCPUs (AMD EPYC).", "r²SCAN single point with exchange couplings (8 atoms, 1,000 k-points, spin-polarised): 33 min on 8 vCPUs (Intel Xeon).", "UppASD, classical Heisenberg Monte Carlo temperature scan with the model's ground state and spin waves (2 spins and 1,174 couplings per cell, supercells of some thousands of spins): 4.0 min on 4 vCPUs (AMD EPYC).", "Together these used 4.6 vCPU-hours."]}}